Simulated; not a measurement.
{"formula": "Rb3Sb", "space_group": "P6_3/mmc", "property": "point defect", "of": {"defect": "Se on Sb's site"}, "method": {"name": "HSE06 supercell at one k-point, with the atoms held where r²SCAN+rVV10 left them after a search in PBEsol, and corrected for its size", "program": "VASP 6.6.1, with our DFT code for the band gap and the permittivities, and pydefect 0.10.1 for the correction"}, "notes": ["Charges from +1 to −1 were calculated, in a supercell of 48 atoms whose images lie 10.9 Å apart. There, at one mean-value k-point, away from Γ, VASP relaxed ten defect structures with PBEsol, and then, with r²SCAN+rVV10, the best at each charge that the defect held. A relaxation stops, often at its first step in the second functional, once it is predicted to gain under 4 meV more in the first or 8 meV in the second, and that gain is counted. One that runs out of steps may have up to 50 meV left. The size correction (after Kumagai and Oba) uses a static permittivity of 9.8 to 15.9 by axis.", "Only the nearest neighbours are listed, so longer bonds may be left out.", "A shallow level's depth isn't the hybrid's own, since the model takes its mass and permittivity from the study in r²SCAN."], "caution": "Some of these results are doubtful; see the notes after them.", "values": {"host_band_gap_eV": 0.65, "stable_charges": [1, 0], "transition_levels": [{"charges": "+1/0", "above_valence_band_eV": 0.63, "below_conduction_band_eV": 0.02, "kind": "shallow donor"}]}, "structure": {"cell": {"a": 6.306, "c": 11.124}, "sites": [["Rb", "2b", 0, 0, 0.25], ["Rb", "4f", "1/3", "2/3", 0.5837], ["Sb", "2c", "1/3", "2/3", 0.25]], "relaxed_in": "r²SCAN+rVV10", "starting_structure": "a calculated one from the Materials Project"}, "ground_state": {"method": "r²SCAN+rVV10", "program": "our DFT code", "energy_above_hull_meV_per_atom": 0, "magnetic_order": "none"}, "notes_on_the_results": {"notes": ["VASP then ran HSE06 on two of the defect's structures and on the perfect cell, with the atoms held. Those are the states that were stable in r²SCAN or might become so, and the hybrid hasn't tested any other charge. The valence-band top is the perfect cell's highest level, moved by r²SCAN's step from its k-point to the true top, and the gap of 0.6 eV is HSE06's by our DFT code. These values leave out spin–orbit coupling, which narrows the ground state's gap by 0.03 eV.", "As the Fermi level rises through the gap, the defect's charge goes from +1 to 0. (+1/0) is shallow: no deeper state of its electron was found, and a hydrogen-like model with a calculated band mass of 0.17 free-electron masses binds it by roughly 0.017 eV. No negative state was found to be stable in the gap.", "Counting from the valence-band top, the study from r²SCAN+rVV10's energies, in the same gap, has (+1/0) shallow, about 0.017 eV from the conduction-band bottom by a hydrogen-like model.", "At a charge of +1, it has 10 Rb at 3.45 to 4.26 Å, where Sb had 11 Rb at 3.64 to 4.08 Å (of which 1 Rb is now 4.30 Å away).", "At a charge of −1 the extra electrons spread widely from each of the search's usual starting structures that settled in PBEsol, whose conduction band lies too low. So four distorted starting structures were relaxed again at a k-point where that band lies 0.48 eV higher. None gave a settled structure with those electrons localised in the gap. A DX centre isn't ruled out.", "Another form of this crystal is 3 meV per atom lower, so this one may be unstable to a distortion that this supercell can't hold.", "The remaining notes are on the crystal's structure and ground state.", "In r²SCAN+rVV10, a gap as narrow as this crystal's is often half the real one, or less."], "on_the_method": {"known_error": "Twenty donors' levels were 0.13 eV from measured ones on average, but the eight deeper than 0.1 eV were 0.3 off and the worst 1.2."}}, "run_times": {"this_property": ["Our DFT code, r²SCAN single point, 2 runs (8 atoms): 7 s (32 k-points) and 16 s (144 k-points) on 4 vCPUs (AMD EPYC).", "Our DFT code, r²SCAN single point with band energies, 2 runs (8 atoms, 75 k-points): 15 s (bands at 39 k-points) and 23 s (bands at 56 k-points) on 4 vCPUs (AMD EPYC).", "Our DFT code, HSE06 single point with band energies (8 atoms, 75 k-points, bands at 3 k-points): 1.8 min on 16 vCPUs (AMD EPYC).", "Our DFT code, r²SCAN single point with band energies (8 atoms, 75 k-points, bands at 4 k-points): 8 s on 4 vCPUs (AMD EPYC).", "Our DFT code, r²SCAN DFPT Γ-point phonons, permittivity and Born charges with their ground state (8 atoms, 144 k-points, further k-points of its own for the field's response): 70 s on 16 vCPUs (AMD EPYC).", "Our DFT code, r²SCAN DFPT Γ-point phonons with their ground state (8 atoms, 600 k-points): 84 s on 16 vCPUs (AMD EPYC).", "pydefect, finite-size charge corrections, 11 runs: 2 s each on 4 vCPUs, summing to 22 s.", "Its runs, timed or not, include those on the perfect crystal, and the semilocal search for the defect's structures."]}}